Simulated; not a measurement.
{"formula": "Cs2EuBr2Cl2", "space_group": "I4/mmm", "property": "relaxed structure and formation energy", "method": {"name": "r²SCAN+rVV10", "program": "dft"}, "notes": ["A learned potential took the relaxation's first steps, and DFT finished it. No distortion of lower symmetry was looked for, except any that an order of spins or orbitals brings, so the crystal may be unstable against one.", "The hull is built from a list of measured and predicted phases of these elements, in the same method. Most of those were relaxed by a learned potential and then loosely by DFT, which in a few left the potential's cell as it was.", "Our list of phases has no other structure of this formula, so none was compared.", "r²SCAN can make the volume of a compound of divalent Eu 5% too small.", "r²SCAN+rVV10 can choose the wrong magnetic order, or give one to a crystal that really has none."], "caution": "Some of these results are doubtful; see the notes after them.", "structure": {"cell": {"a": 5.543, "c": 18.004}, "sites": [["Cs", "4e", 0, 0, 0.3622], ["Eu", "2a", 0, 0, 0], ["Br", "4e", 0, 0, 0.1656], ["Cl", "4c", 0, 0.5, 0]], "relaxed_in": "r²SCAN+rVV10", "before_relaxation": {"source": "a guess, made by putting other elements into another crystal's structure, and relaxing or resizing it with learned potentials", "space_group": "I4/mmm", "cell": {"a": 5.614, "c": 18.473}, "sites": [["Cs", "4e", 0, 0, 0.3623], ["Eu", "2a", 0, 0, 0], ["Br", "4e", 0, 0, 0.1629], ["Cl", "4c", 0, 0.5, 0]]}}, "values": {"formation_energy_eV_per_atom": -2.371, "energy_above_hull_meV_per_atom": 22, "cohesive_energy_eV_per_atom": 3.73, "band_gap_eV": 1.09, "gap_is_direct": true, "least_direct_gap_eV": 1.09, "density_g_per_cm3": 3.89, "volume_Å3_per_atom": 39.52, "magnetic_order": "ferromagnetic", "kind_of_order_is_decided_in_this_method": false, "net_moment_μB_per_formula_unit": 7.0, "dimensions_of_bonding": 3, "is_polar": false, "nearest_neighbours_Å": {"Eu–Cl": 2.77, "Eu–Br": 2.98, "Cs–Br": 3.54}, "neighbours": {"Cs": "5 Br (1 at 3.54 and 4 at 3.95 Å) and 4 Cl at 3.72 Å", "Eu": "4 Cl at 2.77 Å and 2 Br at 2.98 Å [EuCl₄Br₂ octahedron]", "Br": "1 Eu at 2.98 Å and 5 Cs (1 at 3.54 and 4 at 3.95 Å)", "Cl": "2 Eu at 2.77 Å (180° apart) and 4 Cs at 3.72 Å"}, "lowest_mixture_of_other_formulas": [{"formula": "CsBr", "space_group": "Pm-3m", "share_of_atoms": 0.571, "formation_energy_eV_per_atom": -2.06, "structure_is_from": "the Materials Project"}, {"formula": "EuCl2", "space_group": "Pnma", "share_of_atoms": 0.429, "formation_energy_eV_per_atom": -2.838, "structure_is_from": "the Materials Project"}], "energy_above_that_mixture_meV_per_atom": 22}, "notes_on_the_results": {"notes": ["Through its 2 Br and 4 Cl, Eu shares corners with 4 Eu (Eu–Cl–Eu 180°). That count leaves out Cs.", "The formation energy is relative to bcc Cs, distorted bcc Eu (antiferromagnetic in r²SCAN+rVV10), solid Br₂ and Cl₂ molecules.", "The relaxed crystal is itself among the listed phases, one built by analogy with a form of Cs₂CaBr₂Cl₂.", "The magnetic order is undecided, since the lowest states are too close to rank with confidence.", "The band gap is direct, at Γ. Both edges of the gap belong to the majority spin. r²SCAN puts europium's filled 4f states too high, so the real gap may be much wider than r²SCAN's."], "on_the_method": {"known_error": "On compounds with a large volume per atom in our tests, it missed measured formation enthalpies by 0.06 eV per atom and volumes by 1.7% on average. Its competing phases and elements may have used any of our builds. Put on one zero, their energies agreed within 0.13 meV per atom in nine of ten, but about one magnetic run in fifty ended in another state."}}, "run_times": {"relaxation_and_ground_state": ["The learned potential PET-OMat, first guess at the structure, which DFT may not use (7 atoms): 9 s on 4 vCPUs (AMD EPYC).", "r²SCAN+rVV10 single point, 6 runs (spin-polarised): from 10 s (7 atoms, 32 k-points, light settings) to 26 s (14 atoms, 16 k-points, light settings) on 4 vCPUs (Intel Xeon), summing to 1.8 min.", "r²SCAN+rVV10 single point, 2 runs (spin-polarised, light settings): 4 s (14 atoms, 32 k-points) and 21 s (28 atoms, 16 k-points) on 16 vCPUs.", "r²SCAN+rVV10 relaxation, 5 runs (spin-polarised): from 6 s (7 atoms, 288 k-points, 2 steps) to 81 s (28 atoms, 72 k-points, 2 steps) on 16 vCPUs, summing to 2.2 min.", "r²SCAN+rVV10 single point with band energies, 2 runs (7 atoms, 288 k-points, spin-polarised): 6 s (bands at 3 k-points) and 18 s (bands at 49 k-points) on 16 vCPUs.", "Together these used 56 vCPU-minutes."]}}